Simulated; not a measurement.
{"formula": "Sr5Sb4", "space_group": "Cmce", "property": "spin–orbit splittings at the band edges", "method": {"name": "r²SCAN with spin–orbit coupling", "program": "dft", "known_error": "In our tests on 11 semiconductors with no atom heavier than tellurium, r²SCAN's split-off energies were typically 5% under the measured ones (in Carrier and Wei, arXiv:cond-mat/0403409), while its gaps are usually too narrow, and its spin splittings have had only one test against measurement (Sakano et al., arXiv:1205.3005)."}, "notes": ["The bands, and so the gap, were made self-consistent with spin–orbit coupling, with no atom moved.", "The crystal has an inversion, which with time reversal keeps every level twofold, so no band's spins are split.", "Coordinates of k are in the reciprocal axes of the conventional cell."], "caution": "The crystal's structure or ground state is in some doubt; see the notes after the results.", "structure": {"cell": {"a": 17.02, "b": 8.624, "c": 8.647}, "sites": [["Sr", "4a", 0, 0, 0], ["Sr", "16g", 0.1462, 0.1688, 0.3351], ["Sb", "8d", 0.1981, 0, 0], ["Sb", "8f", 0, 0.1181, 0.6184]], "relaxed_in": "r²SCAN+rVV10", "starting_structure": "a guess, made by putting other elements into a known structure and scaling its cell"}, "values": {"r²SCAN_gap_without_the_coupling_eV": 0.31, "r²SCAN_gap_with_the_coupling_eV": 0.3, "valence_top_at": "zone-boundary point k = (1, 0, 0)", "conduction_bottom_at": "near k = (0, 0, 0.46)", "valence_spin_splitting_meV": 0, "valence_spin_splitting_coefficient_α_eV_Å": 0, "conduction_spin_splitting_meV": 0, "conduction_spin_splitting_coefficient_α_eV_Å": 0}, "ground_state": {"method": "r²SCAN+rVV10", "program": "dft", "energy_above_hull_meV_per_atom": 0, "magnetic_order": "none"}, "notes_on_the_results": {"notes": ["Without the coupling, neither edge is a threefold level that lies clear of the other bands, so no split-off energy is given.", "The remaining notes are on the crystal's structure and ground state.", "The crystal's relaxation began in space group Pnma with 36 atoms in the primitive cell, and ended within 0.03 Å of the higher symmetry of space group Cmce.", "In r²SCAN+rVV10, a gap as narrow as this crystal's is often half the real one, or less."]}, "run_times": {"this_property": ["r²SCAN single point, 2 runs (18 atoms): 20 s (3×3×3 k-mesh) and 42 s (72 k-points) on 4 vCPUs (Intel Xeon).", "r²SCAN single point with band energies, 4 runs (18 atoms, 36 k-points): from 7 s (bands at 12 k-points) to 33 s (bands at 64 k-points) on 16 vCPUs, summing to 90 s.", "r²SCAN+SOC single point with band energies (18 atoms, 36 k-points, with a search for the band edges over many further k-points): 47 s on 16 vCPUs (Intel Xeon).", "Together these used 41 vCPU-minutes."]}}